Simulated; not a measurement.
{"formula": "RhZn2Ga", "space_group": "P6_3/mmc", "property": "optical response and colour of a metal", "method": {"name": "r²SCAN", "program": "dft", "known_error": "In our tests on 21 metals, its reflectance near 633 nm missed the measured one by 4 percentage points in the median, but by 19 to 28 in copper, TiN and AuAl₂, and in an earlier test by 38 in VN."}, "notes": ["The spectrum is that of independent particles, without local fields or spin–orbit coupling. The free electrons' damping isn't calculated, but taken as 0.1 eV. The transitions between bands are smeared by 0.1 eV, and their lifetimes, which would smooth peaks and dips, are left out.", "A reflectance is a flat surface's at normal incidence, and the colour is that of its mirror reflection in daylight. They and ε are means over polarisations. The film is free-standing and has that mean ε, and the sunlight is AM1.5G. The sphere is far smaller than the wavelength, and a value for a range is a mean over photon energy. The dip is the lowest clear local minimum from 390 to 750 nm, and its place is only rough.", "The lowest plasmon is taken as the first energy at which ε₁ rises through zero with an ε₂ under 2, or under 5 if that zero is sharp. The strongest peak of energy loss can lie far higher. Over 8 eV ε₁ often grazes zero, so the plasmon can be many eV wide, and another zero could have counted. Its energy hasn't been tested against measurement."], "structure": {"cell": {"a": 4.183, "c": 7.978}, "sites": [["Rh", "2c", "1/3", "2/3", 0.25], ["Zn", "4f", "1/3", "2/3", 0.5748], ["Ga", "2b", 0, 0, 0.25]], "relaxed_in": "r²SCAN", "starting_structure": "a calculated one from the Alexandria database"}, "values": {"unscreened_plasma_energy_of_free_electrons_eV": 6.1, "least_unscreened_plasma_energy_over_polarisations_eV": 4.94, "polarisation_of_plasmon_and_onset": "across c", "lowest_plasmon_eV": 14.36, "interband_onset_eV": null, "reflectance_percent": {"450 nm": 47, "550 nm": 42, "633 nm": 49, "650 nm": 51}, "permittivity_at_633_nm": {"ε1": -3.3, "ε2": 10}, "dip_in_reflectance": {"wavelength_nm": 550, "reflectance_percent": 42}, "interband_ε2": {"0.5 eV": 50, "0.75 eV": 38, "1 eV": 19, "1.25 eV": 11, "1.5 eV": 9.3, "2 eV": 9.7, "3 eV": 11, "5 eV": 7.2}, "plasmonic_quality_−ε1/ε2_at_633_nm": 0.32, "colour_CIELAB": {"L*": 72, "a*": 5, "b*": -3, "C*": 6}, "sunlight_absorbed_by_an_opaque_piece_percent": 37, "daylight_through_a_10_nm_film_percent": 39, "width_of_hyperbolic_range_eV": 0.0, "absorption_of_a_small_sphere_in_water_um2_per_um3": {"400 to 700 nm": 18, "700 to 1350 nm": 8.1}, "mean_interband_ε2_from_800_to_2500_nm": 24}, "ground_state": {"method": "r²SCAN", "program": "dft", "energy_above_hull_meV_per_atom": 55, "magnetic_order": "none"}, "notes_on_the_results": {"notes": ["The free electrons' plasma energy is 6.10 eV (6.6 across c and 4.9 along c). The plasmon is given for light polarised across c, where the crystal conducts best. That polarisation's ε₁ first rises through zero at 4.75 eV, but with an ε₂ of 5.7 that is too damped to count as a plasmon. The lowest zero that is sharp, or has little loss, is the plasmon at 14.36 eV.", "Up to 8 eV, the mean ε₂ of the transitions between bands has local peaks of 14 at 2.8 eV, 14 at 3.5 eV and 9.8 at 5.8 eV. For light polarised across c, the ε₂ of the transitions between bands is already over 1 at 0.3 eV, the lowest energy that is looked at, so no onset is given. A clear window, in which it stays under 1 just above the plasmon, is looked for only where the plasmon lies under 5 eV.", "At 633 nm, by axis, ε is −6.0 + 12i across c and 2.3 + 6.8i along c. Depending on the polarisation, it reflects 58% across c and 31% along c, a contrast of 27 points.", "Between 0.5 and 5 eV, a small sphere of it in water absorbs with its most prominent peak at 1.55 eV, where its cross-section for each volume is 21 μm² per μm³ and ε is −3.6 + 3.7i for the polarisation that absorbs most. By 5 eV that cross-section has risen further, to 54. The sphere's plasmon needs ε₁ near −3.5 and a small ε₂.", "From 1.68 eV to 3.57 eV, ε₁ is negative for one polarisation and positive for another, and that is the widest of several such stretches. But to count as hyperbolic it has to be larger in size than ε₂ in both, and no such range is 0.05 eV wide. Within that stretch it comes nearest at 2.03 eV, where ε is −4.6 + 12i across c and 2.5 + 6.6i along c."]}, "run_times": {"this_property": ["r²SCAN single point with independent-particle optics (8 atoms, 726 k-points, 104 bands, k·p interpolation between the k-points): 1.9 min on 4 vCPUs (Intel Xeon)."]}}